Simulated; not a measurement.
{"formula": "TaFeCo2", "space_group": "P4/mmm", "property": "magnetic moments under pressure", "method": {"name": "r²SCAN, from cells of slightly less and more volume with the shape and atoms relaxed, at 0 K", "program": "dft", "known_error": "In our tests of r²SCAN on three strongly magnetic metals, the net moment's fall with pressure was within 12% of the measured one in two of them, but three times too small in YFe₂, and in 29 crystals whose d ln m/d ln V was 1 or more, another meta-GGA found no magnetic order in half, and typically differed by a factor of two in the rest."}, "notes": ["The values leave out spin–orbit coupling.", "The remaining notes are on the crystal's structure and ground state.", "r²SCAN puts the magnetic metals Cr, Fe and Co too low in energy beside many of their compounds, so one that has been made can seem unstable, most of all where that element is among its competing phases.", "r²SCAN can give a metal moments that are too large, or that the real one lacks, and can choose the wrong order."], "values": {"log_moment_slope_with_log_volume": 0.95, "hydrostatic_bulk_modulus_GPa": 235}, "structure": {"cell": {"a": 3.741, "c": 3.484}, "sites": [["Ta", "1a", 0, 0, 0], ["Fe", "1c", 0.5, 0.5, 0], ["Co", "2e", 0, 0.5, 0.5]], "relaxed_in": "r²SCAN", "starting_structure": "a calculated one from the Alexandria database"}, "ground_state": {"method": "r²SCAN", "program": "dft", "energy_above_hull_meV_per_atom": 181, "magnetic_order": "ferromagnetic"}, "notes_on_the_results": {"notes": ["With 2% less and more volume (steps of 0.02 in ln V), and the shape and atoms relaxed, in the same magnetic order, the pressure changes by +4.91 and −4.50 GPa, which is a bulk modulus of 235 GPa. Each 1% of volume changes a by 0.36% and c by 0.27%.", "The integral of the spin density's size, which is 1.15 μB per atom, changes by −1.91% when squeezed and by +1.90% when stretched, so d ln m/d ln V is 0.95. The net moment changes by −0.008 and +0.007 μB per formula unit."]}, "run_times": {"this_property": ["r²SCAN relaxation in a fixed cell, 5 runs (4 atoms, 4,312 k-points, spin-polarised, 1 step): 7 to 16 s each on 16 vCPUs, summing to 60 s."]}}